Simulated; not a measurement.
{"material": "amorphous SiO₂/largely crystalline HfO₂ with an oxide layer of 50% Ga and 50% Sn, at 3.6×10¹⁴ cations/cm²", "family": "thinner and thicker dipole layers between amorphous silica and largely crystalline hafnia", "design": {"dopant": "Sn", "codopant": "Ga", "share": 50, "cations": 4}, "added_cations_1e14_per_cm2": {"Ga": 1.81, "Sn": 1.81}, "method": "Learned potentials made this structure. NEP89 quenched the two films, and PET-MAD relaxed them, and then, with every mass set to 25 u, melted the middle of the stack at 5000 K, held it at 3200 K for 4.5 ps, cooled it to 1400 K in 9 ps and then to 100 K, and relaxed it. r²SCAN at 500 eV (PAW, Γ point, dipole correction) then relaxed it for up to 12 steps, towards 0.12 eV/Å. Atoms tagged 0 stayed where the potentials put them, and those tagged 2 moved as one body. The undoped stacks' and crystalline oxides' values were calculated beforehand in the DFT code, with the same PAW files. A threshold shift is the vacuum step of a blank, which is the same stack with a layer of HfO₂, less this stack's. The blank's layer has as many cations as this one. What HSE06 adds to the blank is taken from a blank with eight. No cell was tested for whether bonds still join the silica to the hafnia.", "check_against_measurements": "At this dose the method failed its check. With La, Al and Y, mean shifts from the blank were 0.165 V off, where predicting no shift gives 0.166, though the three came out in the measured order. From the stack with no layer, which wasn't the check's zero, they were 0.05 V off. The measured values were interpolated or scaled from other doses, and the other elements and quantities are unchecked at this one. No measured shift was compared for Ga. No measured shift was compared for Sn.", "limits": "There is no silicon channel, gate metal or fixed charge, and the layer was put at the interface by hand. The potentials have no explicit long-range electrostatics. PET-MAD's energies favour large dipoles more than r²SCAN's do, so it probably exaggerates differences between layers. The slab's free faces can set its gap. The melt's height is fixed by an assumed volume for each oxide, which the added thickness mostly repeats.", "note": "This is one small glass. Its step scatters from glass to glass by 0.6 to 1.2 V, depending on the layer, so only the mean of many is a prediction. A state's shares are as the DFT code divides it among the atoms, and another division would give other shares.", "zero_of_the_shifts": "The blank only adds HfO₂ to HfO₂, which should shift nothing, yet its vacuum step lies 0.21 ± 0.05 V from that of the stack with no layer, for an unknown cause. So the zero of these shifts is unsure by about that much, and those from the blank were mostly more negative than the measured ones.", "threshold_shift_of_all_cells_V": {"mean": 0.028, "standard_error": 0.079, "cells": 119, "mean_from_the_stack_with_no_layer": 0.277}, "r2SCAN": {"vacuum_step_hafnia_less_silica_eV": -1.206, "slab_gap_eV": 3.19, "highest_filled_state_shares": {"O": 0.95, "Si": 0.0, "Hf": 0.05, "Ga": 0.0, "Sn": 0.0}, "lowest_empty_state_shares": {"O": 0.53, "Si": 0.03, "Hf": 0.07, "Ga": 0.0, "Sn": 0.36}, "threshold_shift_V": -0.39, "largest_force_left_eV_per_angstrom": 0.103, "dopants": {"Ga": {"effective_coordination_number": 4.34, "oxygen_bond_angstrom": 1.88, "share_of_its_oxygens_on_Si": 0.33, "share_of_its_oxygens_on_Hf": 0.78}, "Sn": {"effective_coordination_number": 4.79, "oxygen_bond_angstrom": 2.048, "share_of_its_oxygens_on_Si": 0.27, "share_of_its_oxygens_on_Hf": 0.91}}, "Si_O_Si_bridges": 41, "oxygens_on_one_Si": 14, "O_O_bonds": 0}, "structure_from_the_learned_potentials": {"cell_angstrom": [10.5, 10.5, 28.0], "elements": "O O Si O O O O O O Si Si O Si Si Si O O O Si O O O Si O O O Si Si O O Si O O O Si O Si O O Si O O O O O Si O Si O Si Si O O Si Si Si O O O O O Si O O O O Si Si O O O O Hf O O Hf Hf O O Hf O O O Hf O O O O O O O O O Hf O O O Hf Hf O O Hf O Hf O O Hf O Hf O Hf O O O Hf O Hf Hf O O O O O Hf Hf O Hf Hf Hf Hf O O O O O O Hf O O O O Hf O O O O Ga Ga O O Sn O O Sn O", "tags": "01111011100000101111101111100001011011100010001001100011011011101101010121122121111122211211222211222111122221212111122222112112111111221122222211111111111", "positions_angstrom": [[4.499, 5.243, 8.294], [2.105, 2.828, 9.946], [7.528, 2.294, 12.586], [7.054, 6.938, 16.25], [3.186, 8.017, 12.223], [5.368, 9.921, 8.123], [7.601, 2.906, 14.077], [7.131, 6.11, 10.962], [1.584, 3.925, 12.384], [0.792, 3.009, 8.944], [7.914, 2.068, 6.67], [8.447, 5.785, 8.803], [2.76, 0.124, 5.929], [0.438, 2.083, 6.159], [8.599, 6.325, 10.303], [2.792, 8.955, 5.516], [9.694, 5.208, 14.091], [9.164, 7.855, 10.258], [9.86, 6.087, 12.729], [7.055, 3.487, 11.595], [9.79, 10.487, 10.307], [0.823, 3.657, 5.774], [4.101, 8.543, 11.005], [6.206, 0.84, 10.131], [9.642, 5.445, 11.235], [7.756, 9.583, 11.593], [2.087, 2.57, 11.567], [3.788, 9.513, 8.317], [1.086, 4.467, 8.225], [6.609, 2.054, 5.664], [2.963, 7.455, 6.347], [4.753, 7.317, 10.136], [4.731, 3.863, 6.039], [6.457, 1.096, 12.645], [4.222, 5.798, 9.825], [4.02, 1.155, 5.511], [0.211, 5.206, 15.354], [3.477, 5.537, 13.316], [1.574, 8.721, 14.631], [8.201, 5.135, 7.346], [9.337, 1.757, 5.916], [6.716, 5.608, 6.777], [0.98, 1.398, 11.752], [8.079, 3.522, 7.374], [2.84, 0.066, 7.548], [6.01, 0.874, 8.539], [4.947, 4.866, 10.996], [5.057, 2.26, 6.197], [9.622, 5.495, 6.576], [10.053, 1.437, 10.989], [6.407, 10.466, 11.498], [3.342, 8.028, 7.824], [1.396, 0.926, 5.469], [5.08, 5.308, 6.764], [0.048, 9.168, 14.022], [6.587, 4.017, 14.652], [7.493, 1.018, 7.86], [3.396, 2.316, 12.486], [0.881, 6.632, 12.79], [1.676, 6.366, 6.364], [2.655, 5.768, 10.196], [6.375, 4.936, 11.751], [10.022, 2.656, 9.894], [4.261, 6.503, 5.966], [3.418, 9.532, 9.905], [3.698, 4.734, 16.926], [0.707, 5.04, 6.713], [9.266, 9.203, 11.166], [0.707, 1.94, 7.741], [8.94, 1.752, 12.098], [5.08, 1.998, 7.81], [5.238, 9.418, 11.743], [8.929, 4.735, 20.992], [3.294, 7.345, 16.252], [7.08, 9.365, 14.878], [3.677, 2.149, 22.097], [7.177, 2.15, 22.099], [5.061, 3.522, 14.955], [5.426, 6.098, 22.472], [3.134, 3.559, 14.075], [8.82, 7.476, 18.565], [5.397, 10.207, 19.0], [1.828, 7.561, 18.352], [5.521, 8.614, 16.403], [0.173, 8.872, 20.716], [8.93, 3.293, 22.521], [3.677, 8.871, 20.713], [8.92, 4.902, 18.623], [0.227, 2.31, 17.975], [3.681, 6.15, 20.514], [2.478, 2.432, 15.538], [7.106, 9.52, 17.261], [7.171, 8.87, 20.714], [8.922, 9.984, 20.999], [7.175, 6.151, 20.514], [8.922, 0.85, 22.472], [5.385, 1.43, 17.18], [7.204, 6.409, 18.283], [5.425, 9.988, 21.002], [7.181, 3.621, 20.706], [1.926, 3.291, 22.515], [0.036, 6.502, 18.442], [5.502, 4.932, 18.77], [7.078, 0.732, 18.374], [7.111, 2.792, 18.342], [0.177, 6.152, 20.512], [5.43, 4.738, 20.99], [5.426, 0.853, 22.478], [0.174, 7.394, 22.102], [10.29, 3.873, 16.165], [3.675, 7.396, 22.102], [3.349, 2.596, 18.162], [8.921, 8.539, 22.526], [1.942, 10.356, 18.787], [8.789, 9.961, 16.001], [1.753, 4.997, 18.697], [3.566, 6.247, 18.184], [0.175, 2.148, 22.096], [1.925, 6.096, 22.468], [3.679, 3.62, 20.704], [1.925, 0.849, 22.469], [0.173, 0.901, 20.513], [5.335, 7.419, 18.088], [8.861, 3.153, 17.37], [7.172, 7.395, 22.103], [0.12, 9.694, 17.072], [1.855, 3.479, 17.088], [1.925, 9.983, 20.997], [3.292, 7.326, 14.114], [5.303, 3.425, 17.291], [10.051, 0.109, 14.547], [5.205, 7.73, 14.489], [8.401, 1.314, 16.681], [8.938, 0.008, 18.946], [3.683, 0.901, 20.515], [1.925, 8.538, 22.525], [3.786, 0.674, 18.324], [1.776, 4.896, 15.145], [7.172, 0.901, 20.516], [0.177, 3.621, 20.702], [5.422, 8.542, 22.531], [1.929, 4.735, 20.99], [8.926, 6.098, 22.47], [5.428, 3.295, 22.517], [10.313, 9.072, 12.415], [6.488, 5.212, 13.455], [0.18, 0.538, 18.537], [2.149, 5.641, 11.896], [0.095, 6.387, 16.448], [9.469, 8.231, 14.885], [7.468, 7.505, 14.354], [7.108, 4.224, 16.203], [3.728, 9.805, 16.747], [1.916, 8.854, 16.769], [8.548, 7.066, 12.797]]}, "structure_after_r2SCAN": {"cell_angstrom": [10.5, 10.5, 28.0], "elements": "O O Si O O O O O O Si Si O Si Si Si O O O Si O O O Si O O O Si Si O O Si O O O Si O Si O O Si O O O O O Si O Si O Si Si O O Si Si Si O O O O O Si O O O O Si Si O O O O Hf O O Hf Hf O O Hf O O O Hf O O O O O O O O O Hf O O O Hf Hf O O Hf O Hf O O Hf O Hf O Hf O O O Hf O Hf Hf O O O O O Hf Hf O Hf Hf Hf Hf O O O O O O Hf O O O O Hf O O O O Ga Ga O O Sn O O Sn O", "tags": "01111011100000101111101111100001011011100010001001100011011011101101010121122121111122211211222211222111122221212111122222112112111111221122222211111111111", "positions_angstrom": [[4.499, 5.243, 8.294], [2.084, 2.795, 9.942], [7.374, 2.415, 12.529], [6.781, 7.151, 16.078], [2.974, 8.142, 12.16], [5.368, 9.921, 8.123], [7.391, 3.069, 14.008], [6.97, 6.184, 10.836], [1.415, 3.968, 12.286], [0.792, 3.009, 8.944], [7.914, 2.068, 6.67], [8.447, 5.785, 8.803], [2.76, 0.124, 5.929], [0.438, 2.083, 6.159], [8.461, 6.434, 10.249], [2.792, 8.955, 5.516], [9.432, 5.372, 13.997], [8.969, 7.982, 10.158], [9.668, 6.262, 12.667], [6.924, 3.59, 11.512], [9.59, 10.612, 10.235], [0.823, 3.657, 5.774], [3.98, 8.608, 11.003], [6.135, 0.882, 10.13], [9.509, 5.592, 11.192], [7.628, 9.675, 11.637], [1.963, 2.576, 11.557], [3.788, 9.513, 8.317], [1.086, 4.467, 8.225], [6.609, 2.054, 5.664], [2.963, 7.455, 6.347], [4.62, 7.362, 10.154], [4.731, 3.863, 6.039], [6.306, 1.214, 12.622], [4.097, 5.848, 9.782], [4.02, 1.155, 5.511], [-0.051, 5.43, 15.249], [3.26, 5.64, 13.208], [1.259, 8.911, 14.538], [8.201, 5.135, 7.346], [9.337, 1.757, 5.916], [6.716, 5.608, 6.777], [0.831, 1.428, 11.725], [8.079, 3.522, 7.374], [2.84, 0.066, 7.548], [6.01, 0.874, 8.539], [4.781, 4.902, 10.953], [5.057, 2.26, 6.197], [9.622, 5.495, 6.576], [9.91, 1.534, 10.954], [6.274, 10.54, 11.519], [3.342, 8.028, 7.824], [1.396, 0.926, 5.469], [5.08, 5.308, 6.764], [-0.237, 9.362, 13.913], [6.369, 4.191, 14.546], [7.493, 1.018, 7.86], [3.233, 2.356, 12.526], [0.725, 6.716, 12.744], [1.676, 6.366, 6.364], [2.517, 5.835, 10.106], [6.222, 5.026, 11.654], [9.982, 2.752, 9.866], [4.261, 6.503, 5.966], [3.363, 9.602, 9.879], [3.382, 4.944, 16.746], [0.707, 5.04, 6.713], [9.1, 9.313, 11.083], [0.707, 1.94, 7.741], [8.793, 1.889, 12.046], [5.08, 1.998, 7.81], [5.126, 9.463, 11.76], [8.551, 4.974, 20.808], [2.944, 7.536, 16.148], [6.741, 9.544, 14.668], [3.299, 2.387, 21.914], [6.799, 2.388, 21.916], [4.84, 3.704, 14.853], [5.048, 6.336, 22.289], [2.895, 3.695, 14.006], [8.472, 7.709, 18.371], [5.028, 10.422, 18.81], [1.493, 7.804, 18.237], [5.177, 8.827, 16.215], [-0.205, 9.11, 20.532], [8.552, 3.532, 22.338], [3.299, 9.109, 20.529], [8.576, 5.137, 18.47], [-0.095, 2.507, 17.832], [3.303, 6.388, 20.33], [2.183, 2.612, 15.463], [6.747, 9.756, 17.054], [6.794, 9.108, 20.531], [8.544, 10.222, 20.815], [6.797, 6.39, 20.33], [8.545, 1.088, 22.288], [5.036, 1.647, 16.999], [6.879, 6.613, 18.092], [5.047, 10.226, 20.818], [6.804, 3.859, 20.522], [1.548, 3.529, 22.332], [-0.301, 6.761, 18.281], [5.135, 5.164, 18.599], [6.713, 0.95, 18.19], [6.778, 3.005, 18.178], [-0.2, 6.39, 20.329], [5.052, 4.976, 20.807], [5.048, 1.091, 22.294], [-0.204, 7.633, 21.918], [10.007, 4.143, 16.109], [3.298, 7.634, 21.918], [3.045, 2.833, 18.037], [8.543, 8.778, 22.343], [1.583, 10.58, 18.59], [8.442, 10.182, 15.826], [1.414, 5.226, 18.524], [3.254, 6.453, 18.02], [-0.202, 2.386, 21.912], [1.547, 6.334, 22.285], [3.302, 3.858, 20.52], [1.548, 1.087, 22.285], [-0.205, 1.139, 20.329], [5.016, 7.633, 17.889], [8.54, 3.368, 17.236], [6.794, 7.633, 21.919], [-0.23, 9.895, 16.899], [1.529, 3.694, 16.985], [1.547, 10.221, 20.813], [2.94, 7.411, 14.02], [4.972, 3.636, 17.132], [9.725, 0.31, 14.37], [4.865, 7.839, 14.381], [8.079, 1.537, 16.514], [8.571, 0.224, 18.754], [3.305, 1.139, 20.331], [1.547, 8.777, 22.341], [3.436, 0.898, 18.14], [1.502, 5.095, 15.005], [6.795, 1.139, 20.332], [-0.2, 3.859, 20.518], [5.044, 8.78, 22.347], [1.551, 4.973, 20.807], [8.548, 6.336, 22.287], [5.05, 3.534, 22.333], [10.167, 9.164, 12.306], [6.286, 5.354, 13.335], [-0.186, 0.737, 18.356], [1.945, 5.692, 11.786], [-0.156, 6.656, 16.285], [9.147, 8.438, 14.744], [7.18, 7.692, 14.191], [6.864, 4.464, 16.083], [3.377, 10.018, 16.562], [1.58, 9.058, 16.633], [8.336, 7.215, 12.684]]}, "run_times": ["melt and quench of 2 cells with the learned potential PET-MAD, 64 runs (155 atoms): 1,915 to 4,981 s each on 4 vCPUs (AMD EPYC, Intel Xeon).", "r²SCAN relaxation, 128 runs (155 atoms): 108 to 999 s each on 16 vCPUs (AMD EPYC, Intel Xeon).", "HSE06 single point, 4 runs (155 atoms): 549 to 798 s each on 16 vCPUs (AMD EPYC, Intel Xeon)."]}